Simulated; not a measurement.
{"material": "amorphous SiO₂/largely crystalline HfO₂ with an oxide layer of 75% Lu and 25% W", "family": "dipole layers between amorphous silica and largely crystalline hafnia", "design": {"dopant": "W", "codopant": "Lu", "share": 75}, "added_cations_1e14_per_cm2": {"Lu": 5.44, "W": 1.81}, "method": "Learned potentials made this structure. NEP89 quenched the two films, and PET-MAD relaxed them, and then, with every mass set to 25 u, melted the middle of the stack at 5000 K, held it at 3200 K for 4.5 ps, cooled it to 1400 K in 9 ps and then to 100 K, and relaxed it. r²SCAN at 500 eV (PAW, Γ point, dipole correction) then relaxed it for up to 12 steps, towards 0.12 eV/Å. Atoms tagged 0 stayed where the potentials put them, and those tagged 2 moved as one body. The undoped stacks' and crystalline oxides' values were calculated beforehand in the DFT code, with the same PAW files. A threshold shift is the vacuum step of a blank, which is the same stack with a layer of HfO₂, less this stack's.", "check_against_measurements": "This method missed its check: for six elements, differences between mean shifts were 0.32 V off, where 0.25 was allowed and predicting no change gives 0.44. That supports a large change's direction, and not its size. The other quantities are unchecked. No measured shift was compared for Lu. No measured shift was compared for W.", "limits": "There is no silicon channel, gate metal or fixed charge, and the layer was put at the interface by hand. The potentials have no explicit long-range electrostatics. PET-MAD's energies favour large dipoles more than r²SCAN's do, so it probably exaggerates differences between layers. The slab's free faces can set its gap. The melt's height is fixed by an assumed volume for each oxide, which the added thickness mostly repeats.", "note": "This is one small glass. Its step scatters from glass to glass by 0.6 to 1.2 V, depending on the layer, so only the mean of many is a prediction. A state's shares are as the DFT code divides it among the atoms, and another division would give other shares.", "zero_of_the_shifts": "The blank only adds HfO₂ to HfO₂, which should shift nothing, yet its vacuum step lies 0.26 ± 0.05 V from that of the stack with no layer, for an unknown cause. So the zero of these shifts is unsure by about that much, and those from the blank were mostly more negative than the measured ones. This layer's mean shift is negative from the blank and positive from the stack with no layer, so the calculation doesn't show which way it moves a threshold.", "threshold_shift_of_all_cells_V": {"mean": -0.104, "standard_error": 0.07, "cells": 127, "mean_from_the_stack_with_no_layer": 0.164}, "r2SCAN": {"vacuum_step_hafnia_less_silica_eV": -1.656, "slab_gap_eV": 3.416, "highest_filled_state_shares": {"Si": 0.03, "O": 0.92, "Hf": 0.0, "Lu": 0.04, "W": 0.01}, "lowest_empty_state_shares": {"Si": 0.01, "O": 0.4, "Hf": 0.03, "Lu": 0.03, "W": 0.53}, "threshold_shift_V": -0.366, "largest_force_left_eV_per_angstrom": 0.065, "dopants": {"Lu": {"effective_coordination_number": 5.28, "oxygen_bond_angstrom": 2.207, "share_of_its_oxygens_on_Si": 0.46, "share_of_its_oxygens_on_Hf": 0.42}, "W": {"effective_coordination_number": 4.4, "oxygen_bond_angstrom": 1.828, "share_of_its_oxygens_on_Si": 0.2, "share_of_its_oxygens_on_Hf": 0.3}}, "Si_O_Si_bridges": 43, "oxygens_on_one_Si": 10, "O_O_bonds": 0}, "structure_from_the_learned_potentials": {"cell_angstrom": [10.5, 10.5, 30.0], "elements": "Si O Si O Si O Si Si O O O Si O Si O O O Si O O O O Si O Si O O O O Si O O O O O O Si Si Si Si Si O O O O O Si O O O O O O O O O Si O O O Si Si O O O Si O Si O O Si Si O O Hf Hf O O Hf O Hf O O O O Hf Hf O Hf O Hf O O Hf O O O O O Hf O Hf O O O O Hf O O O O Hf O O Hf O O Hf Hf O O Hf O Hf Hf O Hf O O O Hf O O O Hf O O O O O O Hf Hf O O Lu O O W O O O O W O Lu Lu Lu O O Lu O Lu O O O O", "tags": "01010000111111011111110110011001001011101000011110000010000101001101001012122112212112211222111221112121111122121111221112221212122122122212122211111111111111111111111", "positions_angstrom": [[3.743, 9.258, 7.55], [6.088, 2.326, 11.074], [0.996, 9.025, 6.709], [2.657, 3.167, 13.037], [5.669, 6.847, 7.716], [3.729, 0.395, 7.764], [1.188, 6.043, 6.39], [9.689, 3.949, 6.158], [7.504, 0.396, 12.429], [10.255, 6.499, 12.153], [7.423, 2.813, 13.278], [8.718, 1.021, 9.582], [1.402, 7.134, 10.196], [3.373, 4.454, 12.387], [6.398, 7.084, 9.142], [4.189, 5.097, 13.666], [2.414, 1.367, 14.964], [4.16, 4.682, 15.219], [0.322, 4.758, 10.246], [8.794, 10.057, 10.307], [4.205, 9.843, 15.06], [2.079, 0.783, 12.467], [3.985, 4.706, 6.511], [7.77, 4.18, 15.537], [7.414, 1.955, 11.893], [5.349, 4.508, 5.585], [6.988, 3.467, 7.419], [8.675, 2.093, 10.834], [1.584, 8.884, 13.467], [10.188, 5.199, 8.824], [9.614, 4.097, 7.785], [10.136, 10.399, 12.544], [8.946, 6.193, 9.108], [3.477, 3.138, 6.749], [2.201, 5.487, 12.022], [4.702, 2.614, 8.831], [3.039, 1.634, 13.412], [8.723, 6.821, 12.55], [5.398, 3.434, 10.114], [4.295, 1.884, 7.446], [8.326, 2.918, 14.647], [2.595, 9.152, 6.401], [4.532, 5.652, 7.761], [8.241, 4.316, 5.453], [0.747, 9.041, 8.32], [4.261, 4.154, 11.055], [0.928, 5.964, 11.188], [7.709, 6.184, 11.442], [4.917, 3.261, 15.524], [8.18, 1.117, 6.414], [0.695, 7.567, 6.042], [9.844, 1.242, 8.424], [0.072, 10.287, 6.221], [0.232, 5.026, 5.572], [1.435, 9.577, 10.778], [2.716, 5.594, 5.986], [6.854, 4.629, 6.267], [5.634, 1.477, 6.634], [7.288, 1.22, 8.825], [6.762, 9.62, 15.302], [9.772, 1.103, 6.772], [8.72, 9.902, 11.944], [5.046, 8.304, 7.214], [3.22, 8.6, 8.944], [6.566, 4.567, 9.773], [7.422, 5.985, 9.85], [6.85, 6.189, 6.777], [1.702, 8.576, 9.565], [0.929, 5.877, 8.001], [10.278, 2.436, 5.974], [1.205, 9.943, 12.333], [7.044, 1.832, 7.329], [5.88, 8.006, 17.121], [3.131, 3.046, 22.534], [5.541, 1.258, 19.009], [1.882, 6.538, 24.121], [5.986, 4.793, 24.545], [9.654, 6.658, 18.964], [2.827, 10.022, 20.427], [0.736, 4.789, 24.547], [1.883, 3.04, 24.121], [4.349, 1.293, 20.836], [8.38, 3.04, 22.535], [6.802, 10.111, 18.656], [6.786, 2.822, 18.648], [9.794, 8.288, 23.017], [7.132, 3.041, 24.121], [8.051, 1.548, 15.555], [3.105, 2.971, 20.47], [0.738, 8.289, 24.541], [4.545, 8.292, 23.016], [5.66, 10.042, 22.731], [4.183, 10.022, 18.943], [2.873, 6.376, 17.17], [3.946, 4.804, 20.893], [0.738, 1.291, 24.544], [8.38, 6.544, 22.534], [9.544, 1.208, 20.775], [1.759, 8.174, 20.405], [5.48, 8.49, 19.018], [3.179, 4.794, 24.493], [8.289, 6.522, 20.471], [0.408, 6.537, 22.731], [1.841, 5.786, 18.939], [4.31, 8.263, 20.872], [1.398, 10.195, 18.937], [8.184, 10.049, 20.316], [9.554, 8.426, 20.855], [0.41, 3.041, 22.731], [3.129, 10.04, 22.533], [7.02, 1.257, 20.589], [9.795, 4.789, 23.018], [1.324, 3.397, 19.672], [4.126, 6.903, 18.686], [0.456, 1.517, 19.269], [9.866, 3.092, 14.351], [8.43, 1.294, 24.492], [1.881, 10.039, 24.118], [0.338, 8.421, 18.949], [1.847, 1.285, 20.745], [9.386, 9.911, 18.608], [9.795, 1.291, 23.017], [5.987, 1.291, 24.546], [7.131, 6.542, 24.12], [8.018, 3.05, 20.302], [3.18, 8.291, 24.491], [3.095, 6.597, 20.419], [3.179, 1.292, 24.486], [7.044, 8.126, 20.248], [8.426, 4.792, 24.489], [4.545, 4.792, 23.018], [9.692, 4.828, 20.826], [8.43, 8.291, 24.493], [8.379, 10.042, 22.536], [0.026, 4.774, 18.924], [5.659, 3.041, 22.732], [3.13, 6.541, 22.534], [5.988, 8.294, 24.544], [5.069, 1.2, 16.996], [0.406, 10.04, 22.731], [7.181, 4.918, 20.236], [4.547, 1.291, 23.015], [7.133, 10.041, 24.122], [5.659, 6.543, 22.73], [4.046, 2.86, 18.715], [6.326, 4.17, 17.12], [1.162, 2.038, 17.38], [1.413, 7.86, 17.272], [5.292, 8.386, 15.424], [5.807, 7.36, 14.16], [7.549, 5.917, 17.286], [4.863, 5.615, 16.361], [4.591, 1.395, 13.342], [8.769, 6.042, 15.985], [10.482, 10.199, 15.796], [5.783, 1.019, 14.988], [0.37, 1.694, 15.477], [8.516, 9.928, 16.526], [8.438, 8.416, 12.49], [10.183, 5.231, 16.738], [3.252, 2.376, 16.812], [8.586, 6.239, 14.084], [2.002, 9.245, 15.441], [9.042, 7.779, 16.233], [2.693, 4.557, 16.024], [3.441, 7.62, 15.721], [9.432, 3.036, 18.814]]}, "structure_after_r2SCAN": {"cell_angstrom": [10.5, 10.5, 30.0], "elements": "Si O Si O Si O Si Si O O O Si O Si O O O Si O O O O Si O Si O O O O Si O O O O O O Si Si Si Si Si O O O O O Si O O O O O O O O O Si O O O Si Si O O O Si O Si O O Si Si O O Hf Hf O O Hf O Hf O O O O Hf Hf O Hf O Hf O O Hf O O O O O Hf O Hf O O O O Hf O O O O Hf O O Hf O O Hf Hf O O Hf O Hf Hf O Hf O O O Hf O O O Hf O O O O O O Hf Hf O O Lu O O W O O O O W O Lu Lu Lu O O Lu O Lu O O O O", "tags": "01010000111111011111110110011001001011101000011110000010000101001101001012122112212112211222111221112121111122121111221112221212122122122212122211111111111111111111111", "positions_angstrom": [[3.743, 9.258, 7.55], [6.173, 2.448, 11.024], [0.996, 9.025, 6.709], [2.856, 3.295, 13.001], [5.669, 6.847, 7.716], [3.729, 0.395, 7.764], [1.188, 6.043, 6.39], [9.689, 3.949, 6.158], [7.59, 0.563, 12.408], [10.267, 6.567, 12.145], [7.575, 2.964, 13.195], [8.727, 1.056, 9.561], [1.377, 7.183, 10.187], [3.454, 4.58, 12.235], [6.398, 7.084, 9.142], [4.424, 5.29, 13.343], [2.685, 1.372, 14.741], [4.512, 4.832, 14.874], [0.32, 4.785, 10.254], [8.817, 10.121, 10.318], [4.599, 10.068, 14.766], [2.138, 0.998, 12.257], [3.985, 4.706, 6.511], [8.05, 4.284, 15.441], [7.517, 2.11, 11.807], [5.349, 4.508, 5.585], [6.988, 3.467, 7.419], [8.76, 2.195, 10.748], [1.806, 9.096, 13.337], [10.188, 5.199, 8.824], [9.614, 4.097, 7.785], [10.221, 10.534, 12.519], [8.946, 6.193, 9.108], [3.477, 3.138, 6.749], [2.211, 5.552, 11.984], [4.702, 2.614, 8.831], [3.225, 1.726, 13.187], [8.739, 6.93, 12.52], [5.431, 3.491, 10.039], [4.295, 1.884, 7.446], [8.632, 3.109, 14.468], [2.595, 9.152, 6.401], [4.532, 5.652, 7.761], [8.241, 4.316, 5.453], [0.747, 9.041, 8.32], [4.241, 4.23, 10.869], [0.917, 6.008, 11.174], [7.725, 6.269, 11.432], [5.242, 3.406, 15.146], [8.18, 1.117, 6.414], [0.695, 7.567, 6.042], [9.844, 1.242, 8.424], [0.072, 10.287, 6.221], [0.232, 5.026, 5.572], [1.438, 9.68, 10.698], [2.716, 5.594, 5.986], [6.854, 4.629, 6.267], [5.634, 1.477, 6.634], [7.288, 1.22, 8.825], [7.154, 9.798, 14.931], [9.772, 1.103, 6.772], [8.794, 10.018, 11.95], [5.046, 8.304, 7.214], [3.22, 8.6, 8.944], [6.614, 4.604, 9.728], [7.441, 6.022, 9.848], [6.85, 6.189, 6.777], [1.706, 8.607, 9.555], [0.929, 5.877, 8.001], [10.278, 2.436, 5.974], [1.296, 10.119, 12.233], [7.044, 1.832, 7.329], [6.371, 8.132, 16.687], [3.666, 3.179, 22.13], [6.069, 1.377, 18.608], [2.418, 6.671, 23.717], [6.521, 4.925, 24.14], [10.199, 6.773, 18.632], [3.377, 10.139, 20.004], [1.271, 4.922, 24.143], [2.418, 3.173, 23.717], [4.872, 1.44, 20.407], [8.916, 3.172, 22.131], [7.358, 10.243, 18.209], [7.3, 2.944, 18.339], [10.33, 8.421, 22.612], [7.668, 3.173, 23.717], [8.533, 1.684, 15.304], [3.622, 3.108, 20.062], [1.273, 8.422, 24.137], [5.08, 8.425, 22.612], [6.195, 10.175, 22.327], [4.744, 10.131, 18.527], [3.305, 6.532, 16.813], [4.477, 4.933, 20.495], [1.273, 1.423, 24.14], [8.915, 6.676, 22.13], [10.062, 1.366, 20.439], [2.291, 8.318, 20.006], [6.015, 8.588, 18.584], [3.714, 4.926, 24.089], [8.779, 6.609, 20.071], [0.944, 6.67, 22.327], [2.358, 5.894, 18.596], [4.855, 8.392, 20.467], [1.989, 10.314, 18.473], [8.694, 10.173, 19.963], [10.079, 8.56, 20.477], [0.946, 3.173, 22.326], [3.664, 10.172, 22.129], [7.527, 1.338, 20.224], [10.33, 4.921, 22.614], [1.828, 3.5, 19.32], [4.632, 7.031, 18.289], [0.943, 1.589, 18.888], [10.13, 3.352, 14.046], [8.965, 1.427, 24.088], [2.417, 10.172, 23.714], [0.817, 8.575, 18.612], [2.38, 1.382, 20.327], [9.954, 10.169, 18.337], [10.331, 1.424, 22.613], [6.522, 1.423, 24.142], [7.666, 6.674, 23.716], [8.54, 3.152, 19.957], [3.715, 8.423, 24.087], [3.62, 6.725, 20.022], [3.714, 1.425, 24.082], [7.583, 8.25, 19.813], [8.962, 4.924, 24.085], [5.08, 4.924, 22.613], [10.209, 4.947, 20.441], [8.966, 8.424, 24.089], [8.914, 10.175, 22.131], [0.539, 4.86, 18.549], [6.194, 3.174, 22.328], [3.665, 6.674, 22.13], [6.523, 8.426, 24.14], [5.577, 1.414, 16.626], [0.942, 10.172, 22.327], [7.67, 5.001, 20.004], [5.082, 1.423, 22.611], [7.668, 10.174, 23.718], [6.194, 6.675, 22.326], [4.578, 3.092, 18.288], [6.527, 4.271, 16.939], [1.561, 2.248, 17.026], [1.803, 7.958, 16.934], [5.666, 8.594, 15.03], [6.026, 7.654, 13.647], [7.865, 5.967, 17.272], [5.249, 5.797, 15.951], [4.764, 1.482, 13.025], [9.015, 6.179, 15.907], [10.824, 10.366, 15.633], [6.162, 1.195, 14.561], [0.606, 1.863, 15.182], [8.828, 10.094, 16.302], [8.518, 8.532, 12.461], [10.507, 5.344, 16.444], [3.64, 2.514, 16.447], [8.604, 6.388, 14.061], [2.347, 9.482, 15.274], [9.33, 7.91, 16.147], [3.073, 4.7, 15.733], [3.86, 7.87, 15.458], [9.926, 3.138, 18.464]]}, "run_times": ["melt and quench of 2 cells with the learned potential PET-MAD, 64 runs (167 atoms): 3,317 to 6,830 s each on 4 vCPUs (AMD EPYC).", "r²SCAN relaxation, 128 runs (167 atoms): 148 to 882 s each on 16 vCPUs (AMD EPYC, Intel Xeon).", "HSE06 single point, 4 runs (167 atoms): 535 to 853 s each on 16 vCPUs (AMD EPYC, Intel Xeon)."]}